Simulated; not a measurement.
{"formula": "Bi2O3", "space_group": "Pccn", "property": "point defect", "of": {"defect": "Pb on Bi's site"}, "method": {"name": "r²SCAN supercell at one k-point, searched from several starting structures in PBEsol, corrected for its size, and set against HSE06's band edges", "program": "VASP 6.6.1, with our DFT code for the band edges and the permittivity, and pydefect 0.10.1 for the correction", "known_error": "Twenty-four acceptors' levels were 0.26 eV from measured ones on average, and mostly too deep; formation energies were 0.5 eV off for Schottky and Frenkel pairs, nearly all in halides, and a like calculation of neutral oxygen vacancies was 0.8 eV off."}, "notes": ["Charges from +1 to −1 were calculated, in a supercell of 80 atoms whose images lie 11.2 Å apart. There, at one mean-value k-point, away from Γ, VASP relaxed eight defect structures with PBEsol, and then, with r²SCAN, the best at each charge that the defect held. A relaxation stops, often at its first step in the second functional, once it is predicted to gain under 4 meV more in the first or 8 meV in the second, and that gain is counted. One that runs out of steps may have up to 50 meV left. The size correction (after Kumagai and Oba) uses a static permittivity of 15 to 63 by axis.", "Spin–orbit coupling is left out, and could move a level in the 6p shell of Pb by half an eV or more, though hardly one in its 6s shell.", "Only the nearest neighbours are listed, so longer bonds may be left out. In such a compound of Bi, HSE06's gap may be too wide as well as too narrow, and the levels' depths err with it. The edges' error also passes into the formation energies of charged states, and of those with a shallow or localised carrier."], "caution": "Some of these results are doubtful; see the notes after them.", "values": {"host_band_gap_eV": 3.27, "stable_charges": [1, -1], "further_charges_may_be_stable": true, "transition_levels": [{"charges": "+1/-1", "above_valence_band_eV": 0.86, "below_conduction_band_eV": 2.42}], "formation_energy_with_fermi_level_at_valence_band_top_eV": {"+1": 0.33, "-1": 2.04}, "formation_energy_with_fermi_level_in_mid_gap_eV": 0.41, "growth_for_these_energies": {"favours_the_defect": "most", "chemical_potentials_from_elements_at_0_K_eV": {"Pb": -1.4, "Bi": -1.55}, "in_equilibrium_with": ["O₂ gas at 1000 K and 1 bar", "solid PbO from the Materials Project"]}}, "structure": {"cell": {"a": 5.118, "b": 12.689, "c": 5.602}, "sites": [["Bi", "8e", 0.0418, 0.1261, 0.1823], ["O", "4c", 0.25, 0.25, 0.4902], ["O", "8e", 0.1256, 0.0575, 0.8343]], "relaxed_in": "r²SCAN", "starting_structure": "a measured one from the Crystallography Open Database"}, "ground_state": {"method": "r²SCAN", "program": "our DFT code", "energy_above_hull_meV_per_atom": 0, "magnetic_order": "none"}, "notes_on_the_results": {"notes": ["Aligned by the mean electrostatic potential, HSE06's valence-band top lies 0.44 eV below r²SCAN's, and its conduction-band bottom 0.17 eV above r²SCAN's, whose gap is 2.67 eV with the supercell's settings. These values leave out spin–orbit coupling, which narrows the ground state's gap by 0.09 eV. Unless it is said below, a deep level stays put while those edges move, so its depth changes by that edge's shift.", "The level (+1/−1) takes more than one electron at once, but there the charge 0 lies 0.04 eV higher with its hole self-trapped (and its self-interaction taken out), so near that a negative U isn't shown.", "At a charge of −1, it has 5 O at 2.25 to 2.70 Å, where Bi had 5 O at 2.09 to 2.57 Å. At a charge of +1, it has 5 O at 2.10 to 2.25 Å, where Bi had 4 O at 2.09 to 2.48 Å, and one O atom has moved 1.0 Å off its site.", "The following capture's numbers are only for information, and aren't settled, since one of its two states is never stable. At a charge of 0 the defect can capture an electron from the conduction-band bottom, which frees 2.45 eV. The atoms then move, by 5.2 amu^½ Å in mass-weighted distance, and give 0.88 eV to phonons, so the emission peaks at 1.57 eV. Of that relaxation, 0.27 eV is the correction for the cell's size, mostly for the ions' polarisation beyond it. The motion and its forces are only those within the cell. By the forces that set off that motion, the phonons' mean energy is 46 meV, and so the Huang–Rhys factor is 19. That makes the band 0.47 eV wide at half its height in the cold, and 0.56 eV at 300 K. The two states' parabolas cross 0.70 eV up, which is the classical barrier to capture without light. Any error in HSE06's gap passes into these energies. This capture is at the level (0/−1), 0.82 eV above the valence-band top and 2.45 eV below the conduction-band bottom. That isn't among the levels above, since the state at a charge of 0 misses being stable by 0.04 eV where it comes nearest. In that state the hole traps itself. 31% of its orbital is on one Pb, with 54% in all on five O nearby. The Pb's 4 bonds to O, of 2.25 to 2.52 Å, shorten by between 0.07 and 0.11 Å. Farther out, one O at 2.70 Å moves most, by 0.32 Å.", "With the Fermi level at the valence-band top, the formation energy is 1.22 eV at a charge of 0. By these runs that charge is never stable.", "O₂ is taken as no richer than at 1000 K and 1 bar, and all else is at 0 K. With the Fermi level less than 1.23 eV below the conduction-band bottom its energy is below zero, so it would form until it had pushed the Fermi level back.", "Another form of this crystal is 3 meV per atom lower, so this one may be unstable to a distortion that this supercell can't hold.", "The remaining notes are on the crystal's structure and ground state.", "Without spin–orbit coupling, a wide gap in r²SCAN of an oxide of Bi is typically within about 10% of the measured edge of absorption."]}, "run_times": {"this_property": ["Our DFT code, r²SCAN single point (20 atoms, 24 k-points): 14 s on 4 vCPUs (AMD EPYC).", "Our DFT code, HSE06 single point (20 atoms, 24 k-points): 51 s on 16 vCPUs (AMD EPYC).", "Our DFT code, r²SCAN single point with band energies (20 atoms, 64 k-points, bands at 4 k-points): 18 s on 4 vCPUs (AMD EPYC).", "Our DFT code, r²SCAN DFPT Γ-point phonons, permittivity and Born charges with their ground state (20 atoms, 48 k-points, further k-points of its own for the field's response): 1.7 min on 16 vCPUs (AMD EPYC).", "Our DFT code, r²SCAN DFPT Γ-point phonons with their ground state (20 atoms, 168 k-points): 2.4 min on 16 vCPUs (AMD EPYC).", "pydefect, finite-size charge corrections, 15 runs: 2 to 4 s each on 4 vCPUs (Intel Xeon), summing to 33 s.", "Its runs, timed or not, include those on the perfect crystal, and any on an element, but not those behind its hull of competing phases."]}}